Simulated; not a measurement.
{"formula": "CrCoRuAl", "space_group": "F-43m", "property": "band gap and magnetic moments under pressure", "method": {"name": "r²SCAN, from cells of slightly less and more volume with the shape and atoms relaxed, at 0 K", "program": "dft", "known_error": "In our tests of r²SCAN on nine mostly stiff crystals without moments, the gap's dE/d ln V was on average 1.0 eV from the measured one and its dE/dP 7 meV per GPa, though a soft crystal's error per GPa can be many times that, and those tests say nothing of a magnet's slopes."}, "notes": ["The remaining notes are on the crystal's structure and ground state.", "r²SCAN puts the magnetic metals Cr, Fe and Co too low in energy beside many of their compounds, so one that has been made can seem unstable, most of all where that element is among its competing phases.", "r²SCAN can choose the wrong magnetic order, or give one to a crystal that really has none."], "caution": "Some of these results are doubtful; see the notes after them.", "structure": {"cell": {"a": 5.839}, "sites": [["Cr", "4a", 0, 0, 0], ["Co", "4c", 0.25, 0.25, 0.25], ["Ru", "4d", 0.75, 0.75, 0.75], ["Al", "4b", 0.5, 0.5, 0.5]], "relaxed_in": "r²SCAN", "starting_structure": "a calculated one from the Open Quantum Materials Database"}, "values": {"gap_slope_with_pressure_meV_per_GPa": 2.3, "gap_slope_with_log_volume_eV": -0.47, "least_direct_gap_slope_with_log_volume_eV": -0.47, "log_moment_slope_with_log_volume": 1.74, "hydrostatic_bulk_modulus_GPa": 200}, "ground_state": {"method": "r²SCAN", "program": "dft", "energy_above_hull_meV_per_atom": 63, "band_gap_eV": 0.17, "magnetic_order": "antiferromagnetic"}, "notes_on_the_results": {"notes": ["With 1% less and more volume (steps of 0.01 in ln V), and the shape and atoms relaxed, in the same magnetic order, the pressure changes by +2.05 and −1.95 GPa, which is a bulk modulus of 200 GPa.", "The r²SCAN gap changes by +5 meV when squeezed and by −5 meV when stretched, so dE/d ln V is −0.47 eV and dE/dP is 2.3 meV per GPa.", "The gap stays direct, so the least direct gap has nearly the same slope.", "The integral of the spin density's size, which is 0.93 μB per atom, changes by −1.72% when squeezed and by +1.76% when stretched, so d ln m/d ln V is 1.74.", "A slope of under 1 eV in the volume is within the method's error, so even its sign is unsure.", "The remaining notes are on the crystal's structure and ground state.", "In its magnetic order, a distortion shifts atoms by up to 0.02 Å, which is averaged out in the structure that is given.", "Calculated moments can open a gap as narrow as this crystal's in one that is really a metal, as r²SCAN's do in TaSe₂, though a real gap may also be wider."]}, "run_times": {"this_property": ["r²SCAN relaxation in a fixed cell, 5 runs (8 atoms, 392 k-points, spin-polarised): from 8 s (3 steps) to 11 s (2 steps) on 16 vCPUs, summing to 50 s.", "r²SCAN single point with band energies, 3 runs (8 atoms, 392 k-points, bands at 150 k-points, spin-polarised): 9 to 22 s each on 16 vCPUs, summing to 51 s.", "Together these used 27 vCPU-minutes."]}}